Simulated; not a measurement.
{"formula": "Ba3Cu", "space_group": "Cmcm", "property": "electric field gradients and quadrupole couplings", "method": {"name": "r²SCAN+rVV10", "program": "dft", "known_error": "In our tests on 74 crystals, none a known magnet or with a U, 83 quadrupole couplings lay typically 10% from the measured ones, but small ones can be far off, and in four salts with nearly degenerate d orbitals Fe's Mössbauer splittings were mostly 1.6 to 3 times too large."}, "notes": ["The gradients are for atoms at rest. Vzz is the tensor's principal value of largest size. A coupling is the size of eQVzz/h, for the isotope's tabulated quadrupole moment Q (Stone, IAEA, INDC(NDS)-0833, 2021). A site's number counts its element's sites in the structure's order.", "The remaining notes are on the crystal's structure and ground state.", "r²SCAN+rVV10 can give a metal moments that are too large, or that the real one lacks, and can choose the wrong order."], "caution": "Some of these results are doubtful; see the notes after them.", "structure": {"cell": {"a": 4.391, "b": 14.537, "c": 11.585}, "sites": [["Ba", "4c", 0, 0.0939, 0.25], ["Ba", "8f", 0, 0.3596, 0.0785], ["Cu", "4c", 0, 0.7573, 0.25]], "relaxed_in": "r²SCAN+rVV10", "starting_structure": "a calculated one from the Alexandria database"}, "values": {"sites": {"Ba1": {"Vzz_1e21_V_per_m2": -2.99, "asymmetry": 0.85, "isotope": "137Ba", "quadrupole_coupling_size_MHz": 17.0, "highest_NQR_line_MHz": 9.49}, "Ba2": {"Vzz_1e21_V_per_m2": 3.55, "asymmetry": 0.3, "isotope": "137Ba", "quadrupole_coupling_size_MHz": 20.3, "highest_NQR_line_MHz": 10.3}, "Cu": {"Vzz_1e21_V_per_m2": 3.74, "asymmetry": 0.87, "Vzz_axis": "along a", "isotope": "63Cu", "quadrupole_coupling_size_MHz": 19.9, "highest_NQR_line_MHz": 11.1}}}, "ground_state": {"method": "r²SCAN+rVV10", "program": "dft", "energy_above_hull_meV_per_atom": 62, "magnetic_order": "ferromagnetic", "kind_of_order_is_decided_in_this_method": false}, "notes_on_the_results": {"notes": ["The run for the nuclei lost most of the crystal's weak moments, so its values aren't those of the magnetic state.", "By Löwdin's projections, Cu's d orbitals hold 9.78 electrons, and dxy + dx²−y² − (dxz + dyz)/2 − dz² is +0.01, with z along the axis of Vzz. These counts move charge from anions to cations, so they compare only between sites with like neighbours, and to about 0.03 electron. A positive imbalance makes Vzz more positive, but uneven p orbitals, which aren't counted, often outweigh it.", "At Ba1 and Ba2, a coarser mesh of k-points may change the gradient by up to a quarter, or by 0.04 × 10²¹ V/m² where it is small.", "Where the asymmetry is near 1, Vzz's sign and axis say little.", "The remaining notes are on the crystal's structure and ground state.", "The magnetic order is undecided, since a rougher run with opposed spins, which are slight within the atomic spheres, ended near or below parallel spins and wasn't followed up."]}, "run_times": {"this_property": ["r²SCAN+rVV10 single point with electric field gradients, 2 runs (8 atoms, spin-polarised): 3.2 min (576 k-points) and 7.6 min (1,176 k-points) on 16 vCPUs (AMD EPYC).", "r²SCAN+rVV10 single point, 2 runs (8 atoms, 288 k-points, spin-polarised): 2.5 to 3.3 min each on 16 vCPUs (AMD EPYC).", "Together these used 4.4 vCPU-hours."]}}